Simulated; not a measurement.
{"formula": "AuAlSe2", "space_group": "C2", "property": "band gap", "method": {"name": "HSE06, without phonons or spin–orbit coupling, but for the values that name the coupling", "program": "dft", "known_error": "In our tests on 150 semiconductors to which it gave 1 to 4 eV, HSE06 missed the measured gap by 0.3 eV on average, and was up to about 1 eV too narrow in ionic ones."}, "notes": ["HSE06's band edges were sought on its k-mesh, at points where the ground state's bands lie at or near their edges, and where its own levels pointed to a narrower gap. So a place that symmetry doesn't fix is usually taken from those bands, and is only rough.", "The change that spin–orbit coupling makes to the gap is from HSE06 made self-consistent with it.", "In our tests on 16 gaps under 4 eV, HSE06 with the coupling was 0.2 eV narrower than measured on average, and it can be 1 eV narrower in an ionic crystal.", "Coordinates of k are in the reciprocal axes of the conventional cell."], "caution": "The crystal's structure or ground state is in some doubt; see the notes after the results.", "values": {"band_gap_eV": 2.47, "gap_type": "indirect", "valence_top_at": "Γ", "conduction_bottom_at": "near k = (0.14, 0, 0.44)", "least_direct_gap_eV": 2.65, "least_direct_gap_at": "near k = (0.1, 0, 0.4)", "band_gap_with_spin_orbit_eV": 2.39, "least_direct_gap_with_spin_orbit_eV": 2.51}, "structure": {"cell": {"a": 14.984, "b": 3.93, "c": 6.578, "beta": 91.13}, "sites": [["Au", "4c", 0.1166, 0, 0.022], ["Al", "4c", 0.0939, 0.2883, 0.6459], ["Se", "4c", 0.0614, 0.3864, 0.2815], ["Se", "4c", 0.1857, 0.7887, 0.7143]], "relaxed_in": "r²SCAN+rVV10", "starting_structure": "a calculated one from the Alexandria database"}, "ground_state": {"method": "r²SCAN+rVV10", "program": "dft", "energy_above_hull_meV_per_atom": 75, "band_gap_eV": 2.08, "band_gap_with_spin_orbit_eV": 1.99, "magnetic_order": "none"}, "notes_on_the_results": {"notes": ["The remaining notes are on the crystal's structure and ground state.", "The crystal's relaxation began in space group P1 with 8 atoms in the primitive cell, and ended within 0.03 Å of the higher symmetry of space group C2.", "Another structure of this formula, one built by analogy with a form of AuAlTe₂, in space group Ibam, lies 74 meV per atom below the crystal."]}, "run_times": {"this_property": ["HSE06 single point with band energies, 2 runs (8 atoms): 15 s (20 k-points, bands at 3 k-points) and 31 s (54 k-points, bands at 9 k-points) on 16 vCPUs (Intel Xeon).", "HSE06+SOC single point with band energies (8 atoms, 20 k-points, bands at 3 k-points): 2.5 min on 16 vCPUs (Intel Xeon).", "Together these used 53 vCPU-minutes."]}}